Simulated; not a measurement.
{"formula": "BaPtV2O8", "space_group": "P-3", "property": "lattice thermal conductivity", "of": {"temperature_K": 600}, "method": {"name": "the phonons' Boltzmann equation with three-phonon, four-phonon and isotope scattering, and wave-like tunnelling between branches, on forces from r²SCAN", "program": "The DFT code, phono3py 4.13 and FourPhonon 1.3, with our own scripts for the force constants", "known_error": "In our test of r²SCAN near 300 K on 7 crystals with such strongly damped phonons, it was typically a factor of 1.4 from the measured value, and mostly too low."}, "notes": ["The crystal is taken as perfectly ordered, and any mixing of its elements on one kind of site, as in a solid solution, would usually lower the conductivity, and greatly if their masses differ widely.", "The conductivity is a mean over directions, for the perfect lattice as it is at 0 K, whether or not that survives to this temperature.", "The force constants were fitted to the forces in 118 randomly displaced supercells, with Born charges found by perturbation theory with r²SCAN.", "The strongest bonds set the cubic forces' share, which says little of a loosely held atom.", "The carriers' medians are weighted by the heat that each mode carries, and that of the free path needn't be the product of the other two. These medians follow whichever modes still carry the heat, so more scattering can raise them.", "Branches are counted from the lowest at each wavevector.", "The phonons' mesh has 847 wavevectors, and a listed mode's share of the heat is that of all its equivalent wavevectors together. The modes nearest Γ also stand for the longer waves that the mesh misses, so their shares, and those of the lowest frequencies, depend on the mesh. The four-phonon rates are sampled at random, so the lifetime and share of a mode that is scattered mostly that way can be far off.", "Tunnelling between branches is in the conductivity, and is left out of the shares of the heat and of the medians.", "An element's sites are numbered in the order in which the structure lists them.", "Wavevectors q are in the reciprocal axes of the conventional cell.", "The values leave out spin–orbit coupling.", "The remaining notes are on the crystal's structure and ground state.", "In our tests on thirteen oxides of pentavalent V, the gap in r²SCAN was from 13% narrower than the measured one to 30% wider, and more often wider.", "With spin–orbit coupling a gap in r²SCAN is usually too narrow, so it needn't be nearer the real one than the gap without."], "caution": "Some of these results are doubtful; see the notes after them.", "structure": {"cell": {"a": 5.182, "c": 7.446}, "sites": [["Ba", "1a", 0, 0, 0], ["Pt", "1b", 0, 0, 0.5], ["V", "2d", "1/3", "2/3", 0.2747], ["O", "2d", "1/3", "2/3", 0.0525], ["O", "6g", 0.0439, 0.3184, 0.3352]], "relaxed_in": "r²SCAN", "starting_structure": "a calculated one from the Alexandria database"}, "values": {"conductivity_W_per_m_K": 1.4, "conductivity_by_axis_W_per_m_K": {"a": 1.5, "b": 1.5, "c": 1.2}, "isotopically_pure_conductivity_W_per_m_K": 1.4, "conductivity_in_100_nm_grains_W_per_m_K": 1.3, "conductivity_by_axis_within_one_100_nm_grain_W_per_m_K": {"a": 1.4, "b": 1.4, "c": 1.1}, "frequency_below_which_heat_is_carried_in_100_nm_grains_cm-1": {"50%": 61, "90%": 516}, "percent_of_heat_by_the_lowest_three_branches_in_100_nm_grains": 55, "lattice_thermal_diffusivity_mm2_per_s": 0.55, "isochoric_heat_capacity_MJ_per_m3_K": 2.6, "heat_carriers": {"median_free_path_nm": 4.7, "median_speed_km_per_s": 2.1, "median_lifetime_ps": 2.3, "percent_of_heat_capacity_that_carries_half_the_heat": 1.2}, "frequency_below_which_heat_is_carried_cm-1": {"50%": 50, "90%": 483}, "percent_of_heat_by_frequency_cm-1": {"0 to 100": 67, "100 to 200": 8, "200 to 300": 8, "300 to 400": 5, "400 to 500": 2, "500 to 600": 1, "600 to 700": 0, "700 to 800": 3, "800 to 900": 4, "over 900": 1}, "percent_of_heat_by_branch": {"1": 22, "2": 18, "3": 21, "4": 3, "5": 4, "6": 2, "7 to 36": 31}, "modes_that_carry_the_most_heat": [{"branch": 3, "at": "q = (1/11, 0, 0)", "equivalent_wavevectors": 6, "frequency_cm-1": 25, "speed_km_per_s": 3.9, "lifetime_ps": 15, "percent_of_heat": 7.2}, {"branch": 1, "at": "q = (1/11, 0, 0)", "equivalent_wavevectors": 6, "frequency_cm-1": 16, "speed_km_per_s": 2.5, "lifetime_ps": 29, "percent_of_heat": 5.5}, {"branch": 2, "at": "q = (0, 1/11, 1/7)", "equivalent_wavevectors": 6, "frequency_cm-1": 26, "speed_km_per_s": 2.7, "lifetime_ps": 13, "percent_of_heat": 2.5}, {"branch": 2, "at": "q = (1/11, 0, 0)", "equivalent_wavevectors": 6, "frequency_cm-1": 19, "speed_km_per_s": 2.9, "lifetime_ps": 9.0, "percent_of_heat": 2.4}, {"branch": 3, "at": "q = (1/11, 0, 1/7)", "equivalent_wavevectors": 6, "frequency_cm-1": 40, "speed_km_per_s": 3.9, "lifetime_ps": 5.0, "percent_of_heat": 2.1}, {"branch": 1, "at": "q = (0, 1/11, 1/7)", "equivalent_wavevectors": 6, "frequency_cm-1": 19, "speed_km_per_s": 2.1, "lifetime_ps": 16, "percent_of_heat": 1.9}, {"branch": 3, "at": "q = (0, 0, 1/7)", "equivalent_wavevectors": 2, "frequency_cm-1": 26, "speed_km_per_s": 3.9, "lifetime_ps": 11, "percent_of_heat": 1.8}, {"branch": 1, "at": "q = (1/11, 0, 1/7)", "equivalent_wavevectors": 6, "frequency_cm-1": 19, "speed_km_per_s": 2.1, "lifetime_ps": 15, "percent_of_heat": 1.8}], "heat_capacity_weighted_anharmonic_linewidth_percent_of_frequency": 5.8, "cubic_forces_at_classical_thermal_displacements_percent_of_harmonic": 21, "four_phonon_percent_of_heat_carrying_phonons_scattering": 22, "tunnelling_percent_of_conductivity": 32}, "ground_state": {"method": "r²SCAN", "program": "dft", "energy_above_hull_meV_per_atom": 12, "magnetic_order": "none"}, "notes_on_the_results": {"notes": ["The conductivity would be 24% higher without four-phonon scattering, and unchanged in the relaxation-time approximation.", "Our own correction for the longest sound waves, which phono3py's mesh samples poorly, gives 8% of the conductivity.", "The grains' walls are taken to scatter every phonon. The conductivity in grains includes 0.46 W/(m K) of tunnelling, which was calculated again with the walls' scattering added to the modes' widths. The values by axis within one grain include tunnelling.", "Tunnelling isn't calculated again for the mean values without four-phonon scattering and with one isotope of each element, but is held at 0.46 W/(m K).", "By the fitted force constants, the lowest optical mode at Γ is 74 cm⁻¹, moving the atoms mostly perpendicular to c, with 75% of its kinetic energy on Ba and 14% on Pt; and the lowest mode of the waves that double the cell, at A, is 52 cm⁻¹, moving the atoms mostly perpendicular to c, with 76% of its kinetic energy on Ba and 18% on O (15% on O2). A mode can be low because its atoms are heavy, so these shares needn't show which atom is held most loosely.", "At 600 K its phonons are strongly damped. Heat then also shifts their frequencies, which is left out, and can change the value by a third or more.", "A separate calculation of its harmonic spectrum, by frozen waves, found no imaginary mode at its own wavevectors."]}, "run_times": {"this_property": ["Drawing of randomly displaced supercells: 3 s on 4 vCPUs (AMD EPYC).", "r²SCAN single point, 94 runs: from 8 s (36 atoms, 2×2×2 k-mesh) to 32 s (48 atoms, 2×2×2 k-mesh) on 4 vCPUs (AMD EPYC), summing to 29 min.", "r²SCAN single point, 28 runs (60 atoms): from 7 s to 13 s (both of those: 6 k-points) on 16 vCPUs (AMD EPYC), summing to 4.4 min.", "r²SCAN DFPT permittivity and Born charges with their ground state (12 atoms, 81 k-points, further k-points of its own for the field's response): 13 s on 16 vCPUs (AMD EPYC).", "phono3py and FourPhonon, phonon Boltzmann transport with three-phonon scattering and randomly sampled four-phonon processes, after a fit of force constants to given forces (12 atoms, 847 three-phonon q-points): 4.9 min on 16 vCPUs (Intel Xeon).", "Together these used 4.4 vCPU-hours."]}}